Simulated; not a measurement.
{"formula": "Cs2AgBaBr5", "space_group": "Cmc2_1", "property": "effective masses", "method": {"name": "r²SCAN+rVV10 without spin–orbit coupling or phonons, as the bare bands' conductivity masses, averaged over each edge's carriers at 300 K", "program": "The DFT code and BoltzTraP2 26.3.1", "known_error": "In our tests against HSE06 with spin–orbit coupling, r²SCAN's mean masses were 8% off for the electrons of 12 semiconductors and 13% off for the holes of nine, which were mostly too light."}, "notes": ["A carrier's mass is the harmonic mean over directions.", "The distance to the next band is the least at one k-point, among the states within 0.1 eV of the edge.", "Values are capped at 50 mₑ. A heavier mass is only rough, and the interpolation's noise can make it far too light.", "The remaining notes are on the crystal's structure and ground state.", "r²SCAN+rVV10 puts Cu's and Ag's filled d levels too high, so such a compound's gap is typically 1 to 2 eV too narrow, and can close."], "structure": {"cell": {"a": 4.776, "b": 19.835, "c": 14.478}, "sites": [["Cs", "4a", 0, 0.1115, 0], ["Cs", "4a", 0, 0.1269, 0.3517], ["Ag", "4a", 0, 0.4614, 0.273], ["Ba", "4a", 0, 0.1869, 0.6629], ["Br", "4a", 0, 0.0246, 0.686], ["Br", "4a", 0, 0.2959, 0.0176], ["Br", "4a", 0, 0.319, 0.3153], ["Br", "4a", 0, 0.3447, 0.6755], ["Br", "4a", 0, 0.4878, 0.9407]], "relaxed_in": "r²SCAN+rVV10", "starting_structure": "a calculated one from the Alexandria database"}, "values": {"electron_mass_mₑ": 0.41, "electron_masses_by_direction_mₑ": {"along a": 0.31, "along c": 0.44, "along b": 0.56}, "electron_density_of_states_mass_mₑ": 0.41, "effective_density_of_conduction_states_at_300_K_per_cm3": 6.7e+18, "conduction_bottom_at": "Γ", "distance_to_the_next_conduction_band_eV": 0.49, "hole_mass_mₑ": 1.9, "hole_masses_by_direction_mₑ": {"along c": 1.2, "along a": 1.3, "along b": "over 50"}, "hole_density_of_states_mass_mₑ": 2.8, "effective_density_of_valence_states_at_300_K_per_cm3": 1.2e+20, "valence_top_at": "Γ", "distance_to_the_next_valence_band_eV": 0.06}, "ground_state": {"method": "r²SCAN+rVV10", "program": "dft", "energy_above_hull_meV_per_atom": 41, "magnetic_order": "none"}, "notes_on_the_results": {"notes": ["Holes, whose edge lies at Γ: 1.18 mₑ along c, 1.32 along a and 700 along b, with a harmonic mean of 1.87. Their density-of-states mass, with all bands and valleys, is 2.76 mₑ. At the edge's own wavevector, the next band lies 0.18 eV lower. Among the states within 0.1 eV of the edge, that vertical distance falls to about 0.06 eV."]}, "run_times": {"this_property": ["r²SCAN+rVV10 single point with band energies, 6 runs (18 atoms, 20 k-points): from 11 s (bands at 25 k-points) to 2.3 min (bands at 320 k-points) on 16 vCPUs, summing to 6.9 min.", "r²SCAN+rVV10 single point with band energies (18 atoms, 20 k-points, bands at 1 k-point): 39 s on 4 vCPUs (Intel Xeon).", "BoltzTraP2, band interpolation and Boltzmann transport (18 atoms, 6 bands, 260 irreducible k-points): 5 s on 4 vCPUs (Intel Xeon).", "Together these used 1.9 vCPU-hours."]}}